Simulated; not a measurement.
{"formula": "Ni2P2Se3S3", "space_group": "P1", "property": "surface energy and band edges", "of": {"face": "(1 1 2)", "terminations": ["Se, with S at 0.35 Å beneath it as cut", "PS, with Ni at 0.14 Å beneath it as cut"]}, "method": {"name": "r²SCAN+rVV10 on a slab, with HSE06 for the band edges that are marked so", "program": "dft"}, "notes": ["The cut breaks 3.1 Ni–S (2.45 to 2.46 Å), 3.1 Ni–Se (2.54 to 2.56 Å), 1.5 P–P (2.18 Å) and 1.5 P–Se (2.19 Å) bonds per nm², for the two new faces together.", "The slab's two sides differ, so its energy and stress are their means, and any pair of numbers is in the order of the terminations.", "The slab is bare and stoichiometric. A learned potential (PET-OMat) chose its cut and starting positions, from which r²SCAN+rVV10 relaxed it, with its middle held.", "The remaining notes are on the crystal's structure and ground state.", "Without a U, the gap in r²SCAN+rVV10 of a compound with moments on an open d shell can be several times too narrow.", "r²SCAN+rVV10 can choose the wrong magnetic order, or give one to a crystal that really has none."], "caution": "Some of these results are doubtful; see the notes after them.", "structure": {"cell": {"a": 5.939, "b": 5.971, "c": 6.772, "alpha": 81.47, "beta": 73.55, "gamma": 60.52}, "sites": [["Ni", "1a", 0, 0, 0], ["Ni", "1a", 0.3332, 0.3441, 0.0014], ["P", "1a", 0.6251, 0.6572, 0.1618], ["P", "1a", 0.7108, 0.6722, 0.827], ["Se", "1a", 0.0968, 0.3228, 0.7473], ["Se", "1a", 0.2447, 0.0108, 0.2477], ["Se", "1a", 0.7422, 0.0269, 0.7486], ["S", "1a", 0.3914, 0.6734, 0.7688], ["S", "1a", 0.5988, 0.3244, 0.2279], ["S", "1a", 0.9367, 0.664, 0.2277]], "relaxed_in": "r²SCAN+rVV10", "starting_structure": "a calculated one from the Alexandria database", "slab": {"atoms": 120, "thickness_A": 18.6, "surface_cell": {"a": 12.0, "b": 11.89, "gamma": 64.9}}}, "values": {"mean_surface_energy_J_per_m2": null, "ionisation_energy_eV": null, "electron_affinity_eV": null}, "ground_state": {"method": "r²SCAN+rVV10", "program": "dft", "energy_above_hull_meV_per_atom": 5, "magnetic_order": "antiferromagnetic"}, "notes_on_the_results": {"notes": ["The slab, or the cell that it's set against, may not have kept the crystal's state of spins and orbitals, since the slab has under a quarter of that cell's gap. So its figures are unreliable, and none is given as a value."], "on_the_method": {"known_error": "None applies, since it gives no value."}}, "run_times": {"this_property": ["The learned potential PET-OMat, first guess at the structure, which DFT may not use (20 atoms): 9 s on 4 vCPUs (AMD EPYC).", "The learned potential PET-OMat, screening and relaxations of candidate slabs, 5 runs: from 14 s (at most 96 atoms) to 4.0 min (at most 96 atoms, 13 faces) on 16 vCPUs (AMD EPYC), summing to 11 min.", "r²SCAN+rVV10 single point, 22 runs (spin-polarised): from 20 s (20 atoms, 32 k-points) to 29 min (100 atoms, 24 k-points, cell with vacuum) on 16 vCPUs, summing to 2.0 h.", "r²SCAN+rVV10 single point, 3 runs (140 atoms, 24 k-points, spin-polarised, cell with vacuum): 8.1 to 21 min each on 32 vCPUs, summing to 40 min.", "r²SCAN+rVV10 relaxation in a fixed cell, 8 runs (spin-polarised, cell with vacuum): from 3.8 min (80 atoms, 4 k-points, 7 steps) to 24 min (100 atoms, 12 k-points, 8 steps) on 16 vCPUs (Intel Xeon), summing to 74 min.", "r²SCAN+rVV10 relaxation in a fixed cell (140 atoms, 12 k-points, spin-polarised, cell with vacuum, 7 steps): 12 min on 32 vCPUs (Intel Xeon).", "r²SCAN+rVV10 single point with band energies, 4 runs (spin-polarised): from 20 s (20 atoms, 18 k-points, bands at 1 k-point) to 22 min (120 atoms, 9 k-points, bands at 14 k-points, cell with vacuum) on 16 vCPUs (Intel Xeon), summing to 54 min.", "HSE06 single point with band energies (20 atoms, 18 k-points, bands at 6 k-points, spin-polarised): 76 s on 16 vCPUs (AMD EPYC).", "HSE06 single point, 2 runs (100 atoms, 4 k-points, spin-polarised, cell with vacuum): 21 to 29 min each on 16 vCPUs (Intel Xeon).", "HSE06 single point, 2 runs (80 atoms, 4 k-points, spin-polarised, cell with vacuum): 6.6 to 15 min each on 32 vCPUs.", "Together these used 121 vCPU-hours.", "These runs were for 5 cuts of its faces together."]}}